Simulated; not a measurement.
{"formula": "BaCuBS3", "space_group": "C2/m", "property": "refractive index and optical absorption", "method": {"name": "r²SCAN by independent particles, moved to HSE06's gap, without excitons, local fields, phonons or spin–orbit coupling", "program": "dft", "known_error": "In our tests on 54 crystals with direct gaps over 1.2 eV, it missed the refractive index measured below the gap by 3% on average, while Abbe numbers were about a quarter too high, and absorption near the edge was often only half the measured."}, "notes": ["Local fields, which are strong in a molecule or a molecular ion, would lower the index most along its bonds, and can halve the birefringence.", "The onsets share the error of HSE06's gap. In our tests on 80 compounds of Cu or Ag, HSE06 missed the measured gap by 0.35 eV on average, and was usually too narrow.", "Coordinates of k are in the reciprocal axes of the conventional cell.", "The remaining notes are on the crystal's structure and ground state.", "r²SCAN puts Cu's and Ag's filled d levels too high, so such a compound's gap is typically 0.6 to 1.1 eV too narrow, and can close."], "structure": {"cell": {"a": 11.604, "b": 6.554, "c": 7.666, "beta": 114.52}, "sites": [["Ba", "4i", 0.199, 0, 0.7163], ["Cu", "4g", 0, 0.2028, 0], ["B", "4i", 0.4609, 0, 0.2524], ["S", "4i", 0.2924, 0, 0.1748], ["S", "8j", 0.0528, 0.2594, 0.2999]], "relaxed_in": "r²SCAN", "starting_structure": "a calculated one from the Alexandria database"}, "values": {"refractive_index_at_long_wavelengths": 2.32, "electronic_permittivity": 5.38, "refractive_index_at_589_nm": 2.71, "refractive_index_at_589_nm_by_polarisation": {"at 13° from c": 2.26, "at 11° from a": 2.45, "along b": 3.29}, "birefringence_at_long_wavelengths": 0.302, "birefringence_at_589_nm": 1.032, "abbe_number": null, "onset_of_direct_absorption_at_1_per_μm_eV": 2.12, "onset_above_band_gap_eV": 0.04, "onset_of_direct_absorption_at_10_per_μm_eV": 2.42, "direct_absorption_at_589_nm_per_μm": 0, "efficiency_of_an_ideal_solar_cell_0.5_μm_thick_by_direct_absorption_percent": 19.6}, "ground_state": {"method": "r²SCAN", "program": "dft", "energy_above_hull_meV_per_atom": 44, "magnetic_order": "none"}, "notes_on_the_results": {"notes": ["Every transition is moved up by 0.76 eV, which makes the least direct gap 2.12 eV, as in HSE06. The band gap in HSE06 is 2.09 eV, and without phonons nothing is absorbed between the two.", "The transition across r²SCAN's least direct gap, at a point near k = (0.34, 0, −0.19), is weak: its Kane energy 2|p|²/m is 0.68 eV, as a mean over polarisations. The first transition at that point whose mean Kane energy is 1 eV or more lies 2.52 eV higher.", "Some polarisation reaches 1 per μm at 2.12 eV, and at 3.08 eV all of them do, a spread of 0.96 eV. The first polarisation lies along b and the last nearly perpendicular to the ab plane, 90° apart.", "Up to 9 eV, the mean ε₂, smoothed, has peaks of 2.4 at 2.5 eV, 3.2 at 4.4 eV and 6.1 at 7.7 eV.", "The mean index doesn't rise from 656 nm to 486, where it is 2.52 and 2.46, so it has no Abbe number.", "Sunlight (AM1.5G) offers 12.8 mA/cm² above the band gap of 2.09 eV, of which a film 500 nm thick on a mirror, with no reflection at its front, absorbs 11.9. With only the radiative loss of a perfect absorber with that gap, a film's efficiency would be 19.6%."]}, "run_times": {"this_property": ["HSE06 single point with band energies (12 atoms, 60 k-points, bands at 4 k-points): 31 s on 16 vCPUs (AMD EPYC).", "r²SCAN single point with independent-particle optics, 2 runs (12 atoms, 60 k-points): 28 s (1 k-point for the optics, 28 empty bands) and 9.2 min (61 empty bands) on 4 vCPUs (AMD EPYC).", "Together these used 47 vCPU-minutes."]}}